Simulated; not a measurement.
{"formula": "C6H10HgO2", "space_group": "P2_1/c", "property": "Bader charges", "method": {"name": "r²SCAN+rVV10, with Bader's analysis of the density", "program": "our DFT code", "known_error": "In our tests on over 100 crystals, our DFT code's and VASP's mean charges of an element differed by 0.01 e in the median, and by about 0.3 e at most, in perchlorates, where our DFT code's match a calculation with all the electrons."}, "notes": ["Sites are numbered by element in the order of the structure's list, and are given only where an element's atoms differ by 0.05 e or more.", "A Bader charge is not an oxidation state: in a salt it's usually smaller, and in an alloy it also counts how the atoms share the space.", "Our own script averages the atoms' charges, and gives any maximum of the density on a bond between two like atoms of a non-metal or metalloid to those atoms.", "The values leave out spin–orbit coupling.", "The remaining notes are on the crystal's structure and ground state.", "In a crystal of molecules, the gap in r²SCAN+rVV10 was typically 35 to 45% narrower than by G₀W₀ in our tests."], "values": {"mean_charges_e": {"Hg": 0.65, "H": 0.04, "C": 0.23, "O": -1.23}, "charges_of_unlike_sites_e": {"H1": 0.04, "H2": 0.04, "H3": 0.03, "H4": 0.09, "H5": 0.01, "H6": 0.03, "H7": 0.05, "H8": 0.07, "H9": 0.03, "H10": 0.03, "C1": -0.22, "C2": 0.97, "C3": -0.07, "C4": -0.22, "C5": 0.99, "C6": -0.06}, "mean_basin_volumes_Å3": {"Hg": 24.8, "H": 6.6, "C": 9.1, "O": 16.8}}, "structure": {"cell": {"a": 8.73, "b": 8.93, "c": 9.352, "beta": 101.43}, "sites": [["Hg", "4e", 0.0944, 0.2094, 0.4129], ["H", "4e", 0.0362, 0.6241, 0.8109], ["H", "4e", 0.1719, 0.7604, 0.7633], ["H", "4e", 0.2125, 0.533, 0.0656], ["H", "4e", 0.2403, 0.5481, 0.4417], ["H", "4e", 0.26, 0.7281, 0.5283], ["H", "4e", 0.3474, 0.0483, 0.4624], ["H", "4e", 0.3825, 0.5781, 0.6006], ["H", "4e", 0.4379, 0.1781, 0.0476], ["H", "4e", 0.4237, 0.7006, 0.851], ["H", "4e", 0.5088, 0.6596, 0.2572], ["C", "4e", 0.0897, 0.6705, 0.7247], ["C", "4e", 0.1517, 0.5572, 0.6393], ["C", "4e", 0.2636, 0.6075, 0.5457], ["C", "4e", 0.2697, 0.0687, 0.5386], ["C", "4e", 0.344, 0.1516, 0.6691], ["C", "4e", 0.4686, 0.2375, 0.1513], ["O", "4e", 0.1162, 0.0768, 0.1419], ["O", "4e", 0.3087, 0.1318, 0.7891]], "relaxed_in": "r²SCAN+rVV10", "starting_structure": "a measured one from the Crystallography Open Database"}, "ground_state": {"method": "r²SCAN+rVV10", "program": "our DFT code", "energy_above_hull_meV_per_atom": 182, "magnetic_order": "none"}, "notes_on_the_results": {"notes": ["The remaining notes are on the crystal's structure and ground state.", "Its volume ends 7% smaller than in the measured structure from which it began. The calculation leaves out thermal and zero-point expansion."]}, "run_times": {"this_property": ["Our DFT code, r²SCAN+rVV10 single point with Bader charges (76 atoms, 60 k-points): 63 s on 16 vCPUs (Intel Xeon)."]}}